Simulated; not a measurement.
{"formula": "ZnSnO3", "space_group": "R-3", "property": "Seebeck coefficient against doping and temperature", "of": {"carriers": "electrons"}, "method": {"name": "Boltzmann equation at a constant relaxation time, on r²SCAN's bands with spin–orbit coupling", "program": "The DFT code and BoltzTraP2 26.3.1"}, "notes": ["BoltzTraP2 interpolated the bands from 325 k-points that symmetry leaves distinct, and misses further points near the edges by about 1 meV.", "Each mass is that of one parabolic band with as many electrons and the same conductivity or Seebeck coefficient.", "The values without an axis are for grains of all orientations side by side.", "While one sign of carrier conducts, the coefficient depends on how the relaxation time changes with energy, and not on its length. The second set of values has scattering in proportion to the density of states, which in doped crystals missed measurements by more, nearly always falling short, and sometimes had the wrong sign.", "The highest power factor is sought among the dopings of 10¹⁷ to 10²¹ per cm³ that give the coefficient the carriers' own sign, and leave the Fermi level within 0.5 eV of the gap.", "Doping only moves the Fermi level in the static crystal's bands, which is crude at 10²¹ per cm³. Phonon drag and polarons are left out, and whether the crystal can be so doped or so heated isn't calculated.", "The remaining notes are on the crystal's structure and ground state.", "A real form can lie above another if it is made at high pressure or temperature. DFT can also misrank two forms, as r²SCAN puts rutile above anatase, and hcp Co above bcc.", "The gap of an oxide of Zn, Cd, In or tetravalent Sn in r²SCAN is often half the real one."], "caution": "Some of these results are doubtful; see the notes after them.", "values": {"net_doping_per_cm3": [1e+18, 1e+19, 1e+20, 1e+21], "seebeck_coefficient_microvolt_per_K": {"300 K": [-304, -128, -34, null], "600 K": [-394, -204, -66, null], "900 K": [-448, -254, -96, null]}, "seebeck_coefficient_with_scattering_by_density_of_states_microvolt_per_K": {"300 K": [-255, -92, -17, null], "600 K": [-343, -159, -36, null], "900 K": [-395, -204, -57, null]}, "seebeck_coefficient_by_axis_microvolt_per_K": {"a": {"300 K": [-304, -128, -34, null], "600 K": [-394, -204, -66, null], "900 K": [-448, -255, -96, null]}, "c": {"300 K": [-304, -128, -33, null], "600 K": [-393, -204, -66, null], "900 K": [-447, -254, -95, null]}}, "conductivity_over_relaxation_time_1e18_per_ohm_m_s": {"300 K": [0.12, 1.2, 10, null], "600 K": [0.12, 1.1, 10, null], "900 K": [0.11, 1.1, 10, null]}, "conductivity_over_relaxation_time_by_axis_1e18_per_ohm_m_s": {"a": {"300 K": [0.12, 1.2, 11, null], "600 K": [0.12, 1.2, 10, null], "900 K": [0.11, 1.1, 10, null]}, "c": {"300 K": [0.12, 1.2, 10, null], "600 K": [0.11, 1.1, 9.9, null], "900 K": [0.11, 1.1, 9.7, null]}}, "fermi_level_above_the_conduction_band_bottom_eV": {"300 K": [-0.02, 0.06, 0.32, null], "600 K": [-0.1, 0.03, 0.31, null], "900 K": [-0.21, -0.01, 0.3, null]}, "conductivity_mass_in_electron_masses": {"300 K": [0.23, 0.24, 0.27, null], "600 K": [0.24, 0.25, 0.27, null], "900 K": [0.25, 0.25, 0.28, null]}, "seebeck_mass_in_electron_masses": {"300 K": [0.23, 0.23, 0.24, null], "600 K": [0.23, 0.23, 0.24, null], "900 K": [0.23, 0.23, 0.25, null]}, "highest_power_factor_over_relaxation_time_1e10_W_per_m_K2_s": {"300 K": 2.0, "600 K": 5.4, "900 K": 9.7}, "doping_at_that_power_factor_per_cm3": {"300 K": 9e+18, "600 K": 3e+19, "900 K": 5e+19}, "seebeck_coefficient_at_that_power_factor_microvolt_per_K": {"300 K": -133, "600 K": -133, "900 K": -133}, "gap_of_these_bands_eV": 2.21}, "structure": {"cell": {"a": 5.3, "c": 14.058}, "sites": [["Zn", "6c", 0, 0, 0.1351], ["Sn", "6c", 0, 0, 0.3503], ["O", "18f", 0.0074, 0.3061, 0.2519]], "relaxed_in": "r²SCAN", "starting_structure": "a calculated one from the Materials Project"}, "ground_state": {"method": "r²SCAN", "program": "dft", "energy_above_hull_meV_per_atom": 55, "magnetic_order": "none"}, "notes_on_the_results": {"notes": ["The bands have a gap of 2.21 eV, against a gap of 2.20 eV without spin–orbit coupling.", "Within 0.3 eV of their bottom, the conduction bands have minima at Γ (one valley).", "A null Seebeck coefficient at one doping is where the Fermi level would lie over 0.5 eV beyond the gap, which wasn't calculated.", "The remaining notes are on the crystal's structure and ground state.", "Another structure of this formula, one from the Materials Project in space group R3c, lies 23 meV per atom below the crystal."], "on_the_method": {"known_error": "In our only tests with gaps over 1 eV in r²SCAN, on three oxides and TiCoSb, whose gaps reach 2.2 eV, it fell short of all 14 measured coefficients, typically by a third."}}, "run_times": {"this_property": ["r²SCAN+SOC single point with band energies, 3 runs (10 atoms, 98 k-points): from 8 s (bands at 60 k-points) to 19 s (bands at 201 k-points) on 16 vCPUs (AMD EPYC), summing to 38 s.", "BoltzTraP2, band interpolation and Boltzmann transport (10 atoms, 10 bands, 325 irreducible k-points): 9 s on 4 vCPUs (AMD EPYC).", "BoltzTraP2, band interpolation and search for valleys (10 atoms, 10 bands, 325 irreducible k-points): 6 s on 4 vCPUs (AMD EPYC).", "Together these used 11 vCPU-minutes."]}}